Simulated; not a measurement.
{"material": "amorphous SiO₂/largely crystalline HfO₂ with an oxide layer of 75% Sr and 25% Ba", "family": "dipole layers between amorphous silica and largely crystalline hafnia", "design": {"dopant": "Ba", "codopant": "Sr", "share": 75}, "added_cations_1e14_per_cm2": {"Ba": 1.81, "Sr": 5.44}, "method": "Learned potentials made this structure. NEP89 quenched the two films, and PET-MAD relaxed them, and then, with every mass set to 25 u, melted the middle of the stack at 5000 K, held it at 3200 K for 4.5 ps, cooled it to 1400 K in 9 ps and then to 100 K, and relaxed it. r²SCAN at 500 eV (PAW, Γ point, dipole correction) then relaxed it for up to 12 steps, towards 0.12 eV/Å. Atoms tagged 0 stayed where the potentials put them, and those tagged 2 moved as one body. The undoped stacks' and crystalline oxides' values were calculated beforehand in the DFT code, with the same PAW files. A threshold shift is the vacuum step of a blank, which is the same stack with a layer of HfO₂, less this stack's.", "check_against_measurements": "This method missed its check: for six elements, differences between mean shifts were 0.32 V off, where 0.25 was allowed and predicting no change gives 0.44. That supports a large change's direction, and not its size. The other quantities are unchecked. No measured shift was compared for Ba. Measured with Sr alone, in other stacks: the most negative of five caps of unknown dose (Kirsch et al., Applied Physics Letters, 2008), whose shifts were 0.25 to 0.6 V in size (Sivasubramani et al., VLSI Symposium 2007).", "limits": "There is no silicon channel, gate metal or fixed charge, and the layer was put at the interface by hand. The potentials have no explicit long-range electrostatics. PET-MAD's energies favour large dipoles more than r²SCAN's do, so it probably exaggerates differences between layers. The slab's free faces can set its gap. The melt's height is fixed by an assumed volume for each oxide, which the added thickness mostly repeats.", "note": "This is one small glass. Its step scatters from glass to glass by 0.6 to 1.2 V, depending on the layer, so only the mean of many is a prediction. A state's shares are as the DFT code divides it among the atoms, and another division would give other shares.", "zero_of_the_shifts": "The blank only adds HfO₂ to HfO₂, which should shift nothing, yet its vacuum step lies 0.26 ± 0.05 V from that of the stack with no layer, for an unknown cause. So the zero of these shifts is unsure by about that much, and those from the blank were mostly more negative than the measured ones.", "threshold_shift_of_all_cells_V": {"mean": -1.08, "standard_error": 0.088, "cells": 127, "mean_from_the_stack_with_no_layer": -0.823}, "r2SCAN": {"vacuum_step_hafnia_less_silica_eV": -0.149, "slab_gap_eV": 3.276, "highest_filled_state_shares": {"Si": 0.05, "O": 0.95, "Hf": 0.0, "Sr": 0.0, "Ba": 0.0}, "lowest_empty_state_shares": {"Si": 0.22, "O": 0.68, "Hf": 0.01, "Sr": 0.07, "Ba": 0.02}, "threshold_shift_V": -1.224, "largest_force_left_eV_per_angstrom": 0.048, "dopants": {"Ba": {"effective_coordination_number": 4.17, "oxygen_bond_angstrom": 2.63, "share_of_its_oxygens_on_Si": 0.7, "share_of_its_oxygens_on_Hf": 0.3}, "Sr": {"effective_coordination_number": 5.0, "oxygen_bond_angstrom": 2.523, "share_of_its_oxygens_on_Si": 0.35, "share_of_its_oxygens_on_Hf": 0.65}}, "Si_O_Si_bridges": 45, "oxygens_on_one_Si": 6, "O_O_bonds": 0}, "structure_from_the_learned_potentials": {"cell_angstrom": [10.5, 10.5, 29.0], "elements": "Si Si Si O Si O Si O O O O Si Si Si Si O O Si O Si Si O O Si O Si O O Si O O Si O Si O Si Si O Si Si Si O O O O O O O O Si O O O O Si O O O O O O O O O O O O O O O O O O Hf Hf O O O O O O O O O Hf O O O O O O O O Hf O O O Hf O Hf O O Hf O Hf Hf Hf O O O Hf O O Hf Hf O O Hf O O Hf Hf O O O Hf Hf O O Hf Hf O Hf O O O O Hf Hf O O Hf O O Sr Sr Sr O Ba Sr Ba O O O O O O Sr Sr O", "tags": "1011110001110111010111011010011010000100011100000101010010010000010101112111121121112221222121112212112211222222221122221121211112112121121212211111111111111111", "positions_angstrom": [[2.704, 9.49, 10.07], [4.583, 10.281, 6.046], [5.703, 8.314, 10.428], [0.433, 1.354, 11.778], [9.813, 0.736, 12.888], [8.386, 4.027, 10.012], [7.96, 3.932, 8.431], [3.571, 0.845, 5.288], [2.392, 4.998, 7.55], [4.864, 3.192, 13.376], [5.951, 6.98, 9.563], [6.92, 6.827, 12.723], [2.43, 1.911, 5.805], [4.434, 1.597, 12.964], [4.479, 2.875, 10.437], [2.846, 0.546, 9.598], [4.439, 0.126, 7.648], [5.88, 4.132, 12.483], [9.932, 1.533, 7.304], [8.539, 4.535, 11.601], [8.474, 9.808, 10.539], [4.222, 8.901, 10.085], [4.771, 2.489, 8.826], [1.659, 0.437, 12.412], [7.445, 3.691, 12.513], [3.667, 1.329, 8.45], [2.949, 6.296, 9.704], [2.744, 3.464, 5.376], [8.448, 7.494, 6.602], [6.939, 9.407, 10.216], [4.964, 0.663, 14.108], [3.612, 7.319, 6.333], [2.964, 3.126, 10.733], [7.721, 10.218, 5.864], [0.664, 5.128, 5.684], [2.115, 6.365, 8.381], [6.062, 6.389, 8.071], [8.743, 10.243, 12.116], [2.249, 4.91, 5.925], [8.604, 1.15, 8.158], [9.87, 1.815, 5.7], [5.45, 4.09, 10.924], [9.51, 8.557, 10.301], [0.596, 10.252, 13.509], [9.361, 3.34, 5.363], [0.924, 1.578, 5.235], [7.606, 2.42, 7.973], [9.434, 7.773, 7.88], [8.337, 8.736, 5.562], [10.482, 7.966, 9.11], [4.711, 6.505, 7.211], [2.752, 1.423, 13.089], [7.852, 10.403, 7.477], [9.237, 1.648, 14.007], [9.651, 4.77, 6.106], [9.295, 4.494, 7.679], [0.547, 6.443, 8.992], [6.132, 10.405, 5.519], [3.072, 6.178, 5.276], [8.002, 6.105, 11.72], [4.128, 8.732, 5.746], [7.008, 7.414, 7.296], [8.808, 6.131, 5.772], [6.715, 4.896, 8.061], [2.352, 7.602, 7.342], [7.607, 7.459, 14.009], [8.712, 0.802, 5.121], [1.345, 8.907, 9.33], [2.51, 1.845, 7.432], [8.906, 0.641, 9.667], [5.922, 7.892, 11.986], [10.034, 4.363, 12.079], [8.55, 1.692, 23.806], [2.822, 6.895, 19.674], [8.515, 0.117, 19.703], [4.224, 6.883, 18.123], [4.231, 10.477, 18.167], [8.52, 3.442, 21.851], [1.441, 1.864, 16.142], [9.755, 3.187, 17.882], [0.865, 8.678, 23.879], [4.274, 8.724, 20.138], [6.777, 10.103, 18.828], [1.626, 7.062, 17.966], [4.674, 5.18, 22.336], [8.554, 8.684, 23.815], [8.517, 10.431, 21.859], [6.638, 7.203, 19.034], [5.794, 3.433, 22.039], [3.304, 1.684, 23.818], [8.523, 6.942, 21.85], [4.372, 1.607, 20.259], [0.55, 6.936, 22.05], [3.181, 3.492, 19.801], [4.637, 3.439, 18.353], [9.691, 5.196, 20.27], [3.306, 8.675, 23.806], [7.264, 6.933, 23.432], [2.754, 4.948, 15.623], [9.93, 5.188, 22.337], [7.383, 1.968, 19.585], [0.318, 8.51, 16.146], [7.258, 3.437, 23.432], [3.271, 6.913, 21.858], [8.488, 6.76, 19.679], [2.884, 10.36, 19.689], [9.93, 8.683, 22.349], [3.264, 10.437, 21.861], [3.265, 3.424, 21.852], [3.304, 5.171, 23.812], [9.931, 1.685, 22.344], [0.863, 1.686, 23.874], [0.861, 5.186, 23.87], [7.262, 10.435, 23.44], [5.391, 8.675, 18.3], [1.624, 10.226, 17.999], [0.542, 3.435, 22.053], [2.015, 10.431, 23.449], [6.115, 8.681, 23.863], [0.543, 10.433, 22.066], [8.86, 3.421, 19.659], [5.627, 5.37, 18.466], [6.109, 5.184, 23.861], [1.705, 8.637, 19.919], [8.551, 5.192, 23.803], [1.603, 6.488, 16.028], [5.694, 1.473, 18.588], [7.543, 4.835, 18.939], [6.158, 1.772, 16.753], [2.014, 6.927, 23.443], [0.264, 8.606, 18.132], [9.368, 8.698, 20.046], [4.673, 1.685, 22.342], [9.579, 0.051, 18.004], [6.111, 1.69, 23.865], [9.85, 1.643, 20.216], [5.535, 8.76, 16.373], [4.682, 8.679, 22.339], [0.57, 1.572, 17.838], [5.789, 10.434, 22.055], [1.986, 1.926, 19.263], [2.014, 3.431, 23.44], [5.796, 6.93, 22.041], [4.531, 5.217, 20.247], [4.811, 6.834, 15.184], [4.433, 3.255, 15.905], [8.525, 5.152, 16.546], [9.351, 7.03, 17.969], [7.135, 10.5, 15.301], [0.734, 3.496, 14.331], [0.886, 3.798, 9.885], [10.47, 5.711, 15.139], [2.282, 9.681, 11.641], [4.927, 1.559, 11.412], [5.833, 5.619, 13.153], [6.004, 5.168, 16.53], [2.027, 5.048, 19.669], [10.066, 7.821, 13.917], [2.568, 10.04, 15.721], [2.594, 7.741, 14.92]]}, "structure_after_r2SCAN": {"cell_angstrom": [10.5, 10.5, 29.0], "elements": "Si Si Si O Si O Si O O O O Si Si Si Si O O Si O Si Si O O Si O Si O O Si O O Si O Si O Si Si O Si Si Si O O O O O O O O Si O O O O Si O O O O O O O O O O O O O O O O O O Hf Hf O O O O O O O O O Hf O O O O O O O O Hf O O O Hf O Hf O O Hf O Hf Hf Hf O O O Hf O O Hf Hf O O Hf O O Hf Hf O O O Hf Hf O O Hf Hf O Hf O O O O Hf Hf O O Hf O O Sr Sr Sr O Ba Sr Ba O O O O O O Sr Sr O", "tags": "1011110001110111010111011010011010000100011100000101010010010000010101112111121121112221222121112212112211222222221122221121211112112121121212211111111111111111", "positions_angstrom": [[2.657, 9.495, 10.068], [4.583, 10.281, 6.046], [5.62, 8.248, 10.489], [0.487, 1.419, 11.893], [9.807, 0.718, 12.914], [8.376, 4.031, 10.006], [7.96, 3.932, 8.431], [3.571, 0.845, 5.288], [2.392, 4.998, 7.55], [5.059, 2.82, 13.388], [5.924, 6.971, 9.556], [6.722, 6.678, 12.771], [2.43, 1.911, 5.805], [4.632, 1.258, 12.831], [4.492, 2.815, 10.444], [2.818, 0.534, 9.566], [4.439, 0.126, 7.648], [5.938, 3.911, 12.542], [9.932, 1.533, 7.304], [8.504, 4.563, 11.577], [8.448, 9.753, 10.558], [4.169, 8.879, 10.109], [4.771, 2.489, 8.826], [1.696, 0.432, 12.477], [7.536, 3.631, 12.532], [3.667, 1.329, 8.45], [2.926, 6.251, 9.709], [2.744, 3.464, 5.376], [8.448, 7.494, 6.602], [6.903, 9.307, 10.37], [5.338, 0.076, 13.534], [3.612, 7.319, 6.333], [2.993, 3.086, 10.792], [7.721, 10.218, 5.864], [0.664, 5.128, 5.684], [2.115, 6.365, 8.381], [6.062, 6.389, 8.071], [8.832, 10.158, 12.105], [2.249, 4.91, 5.925], [8.604, 1.15, 8.158], [9.87, 1.815, 5.7], [5.503, 3.968, 10.985], [9.475, 8.492, 10.296], [0.589, 10.271, 13.552], [9.361, 3.34, 5.363], [0.924, 1.578, 5.235], [7.606, 2.42, 7.973], [9.434, 7.773, 7.88], [8.337, 8.736, 5.562], [10.47, 7.954, 9.11], [4.711, 6.505, 7.211], [2.947, 1.199, 13.171], [7.852, 10.403, 7.477], [9.085, 1.597, 13.961], [9.651, 4.77, 6.106], [9.295, 4.494, 7.679], [0.544, 6.44, 8.975], [6.132, 10.405, 5.519], [3.072, 6.178, 5.276], [7.856, 6.082, 11.739], [4.128, 8.732, 5.746], [7.008, 7.414, 7.296], [8.808, 6.131, 5.772], [6.715, 4.896, 8.061], [2.352, 7.602, 7.342], [7.356, 7.318, 14.076], [8.712, 0.802, 5.121], [1.313, 8.907, 9.302], [2.51, 1.845, 7.432], [8.856, 0.589, 9.666], [5.681, 7.682, 12.015], [10.009, 4.496, 12.038], [7.657, 1.667, 23.563], [1.965, 6.826, 19.479], [7.656, 0.107, 19.459], [3.304, 6.85, 17.868], [3.351, 10.375, 17.936], [7.627, 3.418, 21.609], [0.854, 1.882, 16.102], [8.979, 3.169, 17.639], [-0.028, 8.653, 23.636], [3.426, 8.681, 19.928], [5.934, 10.047, 18.562], [0.67, 6.958, 17.859], [3.782, 5.156, 22.093], [7.661, 8.66, 23.572], [7.624, 10.407, 21.617], [5.721, 7.145, 18.879], [4.901, 3.409, 21.796], [2.411, 1.66, 23.575], [7.63, 6.918, 21.607], [3.542, 1.561, 20.004], [-0.343, 6.912, 21.807], [2.372, 3.446, 19.555], [3.84, 3.39, 18.073], [8.806, 5.193, 20.01], [2.413, 8.651, 23.563], [6.371, 6.909, 23.189], [2.07, 4.931, 15.384], [9.037, 5.164, 22.094], [6.538, 1.95, 19.219], [-0.356, 8.529, 15.986], [6.366, 3.413, 23.189], [2.378, 6.889, 21.615], [7.6, 6.747, 19.446], [2.034, 10.318, 19.504], [9.037, 8.659, 22.106], [2.372, 10.412, 21.618], [2.372, 3.4, 21.609], [2.411, 5.147, 23.569], [9.038, 1.661, 22.101], [-0.03, 1.662, 23.631], [-0.032, 5.161, 23.627], [6.369, 10.411, 23.197], [4.532, 8.607, 18.093], [0.744, 10.217, 17.871], [-0.351, 3.411, 21.81], [1.122, 10.407, 23.206], [5.222, 8.657, 23.621], [-0.35, 10.408, 21.823], [8.002, 3.421, 19.348], [4.773, 5.338, 18.186], [5.216, 5.16, 23.618], [0.865, 8.595, 19.725], [7.658, 5.168, 23.56], [0.97, 6.46, 15.936], [4.822, 1.405, 18.303], [6.709, 4.847, 18.607], [5.185, 1.534, 16.43], [1.121, 6.903, 23.2], [-0.57, 8.587, 17.969], [8.524, 8.688, 19.84], [3.78, 1.661, 22.099], [8.712, 0.041, 17.753], [5.218, 1.666, 23.622], [8.97, 1.633, 19.963], [4.791, 8.632, 16.17], [3.789, 8.655, 22.096], [-0.223, 1.57, 17.677], [4.896, 10.41, 21.812], [1.136, 1.884, 19.139], [1.121, 3.407, 23.198], [4.903, 6.905, 21.798], [3.678, 5.185, 19.986], [4.096, 6.866, 14.75], [3.736, 3.248, 15.597], [7.676, 5.547, 16.116], [8.364, 7.194, 17.712], [6.794, 10.213, 15.516], [0.126, 3.555, 14.381], [0.957, 3.905, 9.983], [9.867, 5.762, 15.028], [2.182, 9.672, 11.616], [4.939, 1.426, 11.242], [5.751, 5.387, 13.227], [5.144, 5.224, 16.252], [1.185, 4.968, 19.439], [9.827, 7.862, 13.686], [1.913, 9.991, 15.776], [1.863, 7.715, 14.73]]}, "run_times": ["melt and quench of 2 cells with the learned potential PET-MAD, 64 runs (160 atoms): 2,636 to 7,212 s each on 4 vCPUs (AMD EPYC, Intel Xeon).", "r²SCAN relaxation, 127 runs (160 atoms): 93 to 1,221 s each on 16 vCPUs (AMD EPYC, Intel Xeon).", "HSE06 single point, 4 runs (160 atoms): 686 to 1,504 s each on 16 vCPUs (AMD EPYC, Intel Xeon)."]}